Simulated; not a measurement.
{"formula": "MnRu4Al3", "space_group": "Pmmm", "property": "relaxed structure and formation energy", "method": {"name": "r²SCAN", "program": "dft", "known_error": "On magnetic metals in our tests, it missed measured formation enthalpies by 0.08 eV per atom and volumes by 2% on average. Its competing phases and elements may have used any of our builds. Put on one zero, their energies agreed within 0.13 meV per atom in nine of ten, but about one magnetic run in fifty ended in another state."}, "notes": ["A learned potential took the relaxation's first steps, and DFT finished it. No distortion of lower symmetry was looked for, except any that an order of spins or orbitals brings, so the crystal may be unstable against one.", "The hull is built from a list of measured and predicted phases of these elements, in the same method. Most of those were relaxed by a learned potential and then loosely by DFT, which in a few left the potential's cell as it was.", "In our tests the cohesive energies of 22 transition metals missed by 0.4 eV per atom on average, and a compound carries its elements' errors in proportion.", "The states at the Fermi level are averaged over about 0.1 eV.", "A label such as Ru1 counts that element's sites, in the structure's order.", "The formation energy is relative to antiferromagnetic δ-Mn (lower in r²SCAN than its usual form), hcp Ru and fcc Al.", "r²SCAN can give a metal moments that are too large, or that the real one lacks, and can choose the wrong order."], "structure": {"cell": {"a": 2.987, "b": 4.219, "c": 8.427}, "sites": [["Mn", "1a", 0, 0, 0], ["Ru", "1f", 0.5, 0.5, 0], ["Ru", "1h", 0.5, 0.5, 0.5], ["Ru", "2s", 0.5, 0, 0.2463], ["Al", "1c", 0, 0, 0.5], ["Al", "2r", 0, 0.5, 0.25]], "relaxed_in": "r²SCAN", "before_relaxation": {"source": "a calculated one from the Alexandria database", "space_group": "Pmmm", "cell": {"a": 3.008, "b": 4.242, "c": 8.468}, "sites": [["Mn", "1a", 0, 0, 0], ["Ru", "1f", 0.5, 0.5, 0], ["Ru", "1h", 0.5, 0.5, 0.5], ["Ru", "2s", 0.5, 0, 0.2454], ["Al", "1c", 0, 0, 0.5], ["Al", "2r", 0, 0.5, 0.2492]]}}, "values": {"formation_energy_eV_per_atom": -0.585, "energy_above_hull_meV_per_atom": 24, "cohesive_energy_eV_per_atom": 5.48, "band_gap_eV": 0.0, "states_at_fermi_level_per_eV_per_atom": 0.74, "unenhanced_sommerfeld_coefficient_mJ_per_K2_per_mol_of_atoms": 1.75, "density_g_per_cm3": 8.45, "volume_Å3_per_atom": 13.27, "magnetic_order": "ferromagnetic", "kind_of_order_is_decided_in_this_method": true, "net_moment_μB_per_formula_unit": 2.66, "dimensions_of_bonding": 3, "is_polar": false, "nearest_neighbours_Å": {"Mn–Ru": 2.56, "Ru–Al": 2.58}, "neighbours": {"Mn": "8 Ru (4 at 2.56 and 4 at 2.58 Å), 4 Al at 2.98 Å and 2 Mn at 2.99 Å", "Ru1": "4 Al at 2.58 Å, 4 Mn at 2.58 Å and 6 Ru (4 at 2.96 and 2 at 2.99 Å)", "Ru2": "8 Al at 2.58 Å and 6 Ru (2 at 2.99 and 4 at 3.00 Å)", "Ru3": "2 Mn at 2.56 Å, 6 Al (4 at 2.58 and 2 at 2.61 Å) and 6 Ru (2 at 2.96, 2 at 2.99 and 2 at 3.00 Å)", "Al1": "8 Ru (4 at 2.58 and 4 at 2.61 Å) and 6 Al (4 at 2.98 and 2 at 2.99 Å)", "Al2": "8 Ru at 2.58 Å, 2 Mn at 2.98 Å and 4 Al (2 at 2.98 and 2 at 2.99 Å)"}, "lowest_mixture_of_other_formulas": [{"formula": "MnRu6Al5", "space_group": "Cmmm", "share_of_atoms": 0.75, "formation_energy_eV_per_atom": -0.641, "structure_is_from": "Alexandria"}, {"formula": "Ru2MnAl", "space_group": "Fm-3m", "share_of_atoms": 0.25, "formation_energy_eV_per_atom": -0.486, "structure_is_from": "the Materials Project"}], "energy_above_that_mixture_meV_per_atom": 17}, "notes_on_the_results": {"notes": ["The crystal lies 24 meV per atom above another structure of this formula, one built by analogy with a form of MoRu₄Al₃, in space group P4/mmm. That structure has a formation energy of −0.609 eV per atom and 13.2 Å³ per atom, and is listed with 8 atoms in its primitive cell. On its own mesh of k-points, that structure's gap is zero in r²SCAN."]}, "run_times": {"relaxation_and_ground_state": ["The learned potential PET-OMat, first guess at the structure, which DFT may not use (8 atoms): 10 s on 4 vCPUs (Intel Xeon).", "r²SCAN single point, 7 runs (8 atoms, spin-polarised): from 7 s (80 k-points) to 17 s (480 k-points, light settings) on 4 vCPUs (AMD EPYC), summing to 96 s.", "r²SCAN single point, 14 runs (spin-polarised): from 7 s (16 atoms, 210 k-points, light settings) to 1.7 min (32 atoms, 216 k-points) on 16 vCPUs, summing to 5.7 min.", "r²SCAN relaxation, 4 runs (spin-polarised): from 14 s (8 atoms, 378 k-points, 5 steps) to 95 s (32 atoms, 216 k-points, 4 steps) on 16 vCPUs (AMD EPYC), summing to 2.7 min.", "r²SCAN single point with band energies (8 atoms, 864 k-points, bands at 366 k-points, spin-polarised): 17 s on 16 vCPUs (AMD EPYC).", "Together these used 2.4 vCPU-hours."]}}